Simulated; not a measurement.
{"formula": "MgGa2SnN4", "space_group": "I-42m", "property": "Seebeck coefficient against doping and temperature", "of": {"carriers": "holes"}, "method": {"name": "Boltzmann equation at a constant relaxation time, on r²SCAN's bands with spin–orbit coupling", "program": "The DFT code and BoltzTraP2 26.3.1"}, "notes": ["BoltzTraP2 interpolated the bands from 252 k-points that symmetry leaves distinct, and misses further points near the edges by about 1 meV.", "Each mass is that of one parabolic band with as many holes and the same conductivity or Seebeck coefficient.", "The values without an axis are for grains of all orientations side by side.", "While one sign of carrier conducts, the coefficient depends on how the relaxation time changes with energy, and not on its length. The second set of values has scattering in proportion to the density of states, which in doped crystals missed measurements by more, nearly always falling short, and sometimes had the wrong sign.", "Doping only moves the Fermi level in the static crystal's bands, which is crude at 10²¹ per cm³. Phonon drag and polarons are left out, and whether the crystal can be so doped or so heated isn't calculated.", "The remaining notes are on the crystal's structure and ground state.", "The gap in r²SCAN is typically 20 to 30% too narrow, by our tests."], "caution": "Some of these results are doubtful; see the notes after them.", "values": {"net_doping_per_cm3": [1e+18, 1e+19, 1e+20, 1e+21], "seebeck_coefficient_microvolt_per_K": {"300 K": [649, 451, 261, 102], "600 K": [748, 550, 353, 170], "900 K": [801, 603, 406, 215]}, "seebeck_coefficient_with_scattering_by_density_of_states_microvolt_per_K": {"300 K": [568, 371, 192, 70], "600 K": [685, 488, 294, 126], "900 K": [738, 546, 349, 165]}, "seebeck_coefficient_by_axis_microvolt_per_K": {"a": {"300 K": [646, 448, 258, 102], "600 K": [747, 549, 353, 170], "900 K": [802, 603, 406, 215]}, "c": {"300 K": [656, 458, 265, 102], "600 K": [749, 551, 354, 169], "900 K": [801, 603, 405, 214]}}, "conductivity_over_relaxation_time_1e18_per_ohm_m_s": {"300 K": [0.023, 0.23, 2.3, 22], "600 K": [0.022, 0.22, 2.2, 22], "900 K": [0.021, 0.21, 2.1, 21]}, "conductivity_over_relaxation_time_by_axis_1e18_per_ohm_m_s": {"a": {"300 K": [0.024, 0.24, 2.3, 22], "600 K": [0.022, 0.22, 2.2, 22], "900 K": [0.021, 0.21, 2.1, 21]}, "c": {"300 K": [0.023, 0.23, 2.3, 22], "600 K": [0.022, 0.22, 2.2, 22], "900 K": [0.021, 0.21, 2.1, 21]}}, "undoped_seebeck_coefficient_microvolt_per_K": {"900 K": -651}, "undoped_seebeck_coefficient_with_scattering_by_density_of_states_microvolt_per_K": {"900 K": -876}, "undoped_seebeck_coefficient_by_axis_microvolt_per_K": {"a": {"900 K": -650}, "c": {"900 K": -652}}, "undoped_conductivity_over_relaxation_time_1e18_per_ohm_m_s": {"900 K": 0.00035}, "undoped_conductivity_over_relaxation_time_by_axis_1e18_per_ohm_m_s": {"a": {"900 K": 0.00035}, "c": {"900 K": 0.00035}}, "undoped_carriers_of_each_sign_per_cm3": {"900 K": 2100000000000000.0}, "fermi_level_below_the_valence_band_top_eV": {"300 K": [-0.12, -0.06, 0.0, 0.11], "600 K": [-0.31, -0.19, -0.07, 0.08], "900 K": [-0.52, -0.34, -0.16, 0.04]}, "conductivity_mass_in_electron_masses": {"300 K": [1.2, 1.2, 1.2, 1.3], "600 K": [1.3, 1.3, 1.3, 1.3], "900 K": [1.3, 1.3, 1.3, 1.3]}, "seebeck_mass_in_electron_masses": {"300 K": [3.3, 3.3, 3.4, 3.7], "600 K": [3.6, 3.6, 3.6, 3.7], "900 K": [3.6, 3.6, 3.6, 3.6]}, "highest_power_factor_over_relaxation_time_1e10_W_per_m_K2_s": {"300 K": 24, "600 K": 62, "900 K": 96}, "doping_at_that_power_factor_per_cm3": {"300 K": 6e+20, "600 K": 1e+21, "900 K": 1e+21}, "seebeck_coefficient_at_that_power_factor_microvolt_per_K": {"300 K": 129, "600 K": 170, "900 K": 215}, "gap_of_these_bands_eV": 1.65}, "structure": {"cell": {"a": 4.642, "c": 9.333}, "sites": [["Mg", "2a", 0, 0, 0], ["Ga", "4d", 0, 0.5, 0.25], ["Sn", "2b", 0, 0, 0.5], ["N", "8i", 0.2499, 0.2499, 0.1336]], "relaxed_in": "r²SCAN", "starting_structure": "a calculated one from the Alexandria database"}, "ground_state": {"method": "r²SCAN", "program": "dft", "energy_above_hull_meV_per_atom": 44, "magnetic_order": "none"}, "notes_on_the_results": {"notes": ["The bands have a gap of 1.65 eV, against a gap of 1.65 eV without spin–orbit coupling.", "Within 0.3 eV of their top, the valence bands have maxima at Γ (one valley, shared by 2 bands) and at Γ (one valley, 0.05 eV lower).", "The undoped values hang on the gap, and the coefficient above all on the assumption that electrons and holes have the same relaxation time. At 900 K they hold only for a perfect crystal, since a real one's defects can outnumber so few carriers. At 900 K the coefficient can be tens of μV/K off, since the sums count no state over 18 kT from the Fermi level. At 300 and 600 K the gap is too wide for the sums to give them.", "The highest power factor is sought among the dopings of 10¹⁷ to 10²¹ per cm³ that give the coefficient the carriers' own sign, and leave the Fermi level within 0.5 eV of the gap. At 600 and 900 K it is still rising at one of those limits."], "on_the_method": {"known_error": "In our only tests with gaps over 1 eV in r²SCAN, on three oxides and TiCoSb, whose gaps reach 2.2 eV, it fell short of all 14 measured coefficients, typically by a third."}}, "run_times": {"this_property": ["r²SCAN+SOC single point with band energies, 3 runs (8 atoms, 5×5×5 k-mesh): from 11 s (bands at 48 k-points) to 13 s (bands at 109 k-points) on 16 vCPUs (AMD EPYC), summing to 37 s.", "r²SCAN+SOC single point with band energies (8 atoms, 5×5×5 k-mesh, bands at 13 k-points): 14 s on 4 vCPUs (AMD EPYC).", "BoltzTraP2, band interpolation and Boltzmann transport (8 atoms, 14 bands, 252 irreducible k-points): 22 s on 4 vCPUs (AMD EPYC).", "BoltzTraP2, band interpolation and search for valleys (8 atoms, 14 bands, 252 irreducible k-points): 22 s on 4 vCPUs (AMD EPYC).", "Together these used 14 vCPU-minutes."]}}